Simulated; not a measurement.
{"formula": "TaRhPdPt", "space_group": "I-4m2", "property": "Bader charges", "method": {"name": "r²SCAN, with Bader's analysis of the density", "program": "our DFT code", "known_error": "In our tests on over 100 crystals, our DFT code's and VASP's mean charges of an element differed by 0.01 e in the median, and by about 0.3 e at most, in perchlorates, where our DFT code's match a calculation with all the electrons."}, "notes": ["A Bader charge is not an oxidation state: in a salt it's usually smaller, and in an alloy it also counts how the atoms share the space.", "Our own script averages the atoms' charges, and gives any maximum of the density on a bond between two like atoms of a non-metal or metalloid to those atoms.", "Electrons between the atoms, as in an electride, count as an atom's unless the density has a maximum there.", "The values leave out spin–orbit coupling."], "values": {"mean_charges_e": {"Ta": 1.69, "Rh": -0.43, "Pd": -0.38, "Pt": -0.87}, "mean_basin_volumes_Å3": {"Ta": 12.3, "Rh": 15.4, "Pd": 14.9, "Pt": 17.8}}, "structure": {"cell": {"a": 3.949, "c": 7.748}, "sites": [["Ta", "2a", 0, 0, 0], ["Rh", "2c", 0, 0.5, 0.25], ["Pd", "2b", 0, 0, 0.5], ["Pt", "2d", 0, 0.5, 0.75]], "relaxed_in": "r²SCAN", "starting_structure": "a calculated one from the Alexandria database"}, "ground_state": {"method": "r²SCAN", "program": "our DFT code", "energy_above_hull_meV_per_atom": 39, "magnetic_order": "none"}, "run_times": {"this_property": ["Our DFT code, r²SCAN single point with Bader charges (4 atoms, 3,456 k-points): 32 s on 4 vCPUs (AMD EPYC)."]}}